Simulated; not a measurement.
{"formula": "Hf3GeO8", "space_group": "I-42m", "property": "surface energy and band edges", "of": {"face": "(0 0 1)", "terminations": ["2 O, with HfGe at 0.93 Å beneath it as cut", "2 O, with 2 Hf at 0.94 Å beneath it as cut"]}, "method": {"name": "r²SCAN on a slab, with HSE06 for the band edges that are marked so", "program": "dft", "known_error": "In our tests on ten faces, ionisation energies were on average 0.4 eV off in HSE06 and 0.8 in r²SCAN, and up to 1.1 and 1.7 too low (MgO), and seven faces' affinities 0.3 and 0.4 eV off on average, and up to 0.9 and 1.2; the surface energy is untested."}, "notes": ["The band edges are the crystal's own, and leave out the face's states in the gap, which either side may hold.", "The cut breaks 24.2 Hf–O (2.17 to 2.45 Å) bonds per nm², for the two new faces together.", "The slab's two sides differ, so its energy and stress are their means, and any pair of numbers is in the order of the terminations.", "The slab is bare and stoichiometric. A learned potential (PET-OMat) chose its cut and starting positions, from which r²SCAN relaxed it, with its middle held. A reconstruction may have been missed.", "The values leave out spin–orbit coupling.", "The remaining notes are on the crystal's structure and ground state.", "The gap in r²SCAN is typically 20 to 30% too narrow, by our tests."], "values": {"mean_surface_energy_J_per_m2": 1.38, "ionisation_energy_eV": [8.01, 8.15], "electron_affinity_eV": [2.79, 2.93], "ionisation_energy_hse06_eV": [8.75, 8.91], "electron_affinity_hse06_eV": [2.37, 2.53], "filled_surface_states_above_valence_top_eV": 0.37, "empty_surface_states_below_conduction_bottom_eV": 0.42, "mean_tensile_surface_stress_averaged_over_directions_N_per_m": 3.4, "outer_atoms_move_out_from_slab_middle_A": [{"O": -0.06}, {"O": 0.0}]}, "structure": {"cell": {"a": 4.984, "c": 10.442}, "sites": [["Hf", "2a", 0, 0, 0], ["Hf", "4d", 0, 0.5, 0.25], ["Ge", "2b", 0, 0, 0.5], ["O", "8i", 0.1966, 0.1966, 0.1599], ["O", "8i", 0.2148, 0.2148, 0.4113]], "relaxed_in": "r²SCAN", "starting_structure": "a calculated one from the Materials Project", "slab": {"atoms": 36, "thickness_A": 15.7, "surface_cell": {"a": 4.98, "b": 4.98, "gamma": 90.0}}}, "ground_state": {"method": "r²SCAN", "program": "dft", "energy_above_hull_meV_per_atom": 12, "magnetic_order": "none"}, "run_times": {"this_property": ["The learned potential PET-OMat, first guess at the structure, which DFT may not use (12 atoms): 10 s on 4 vCPUs (AMD EPYC).", "The learned potential PET-OMat, screening and relaxations of candidate slabs, 3 runs (at most 128 atoms): from 2.0 min (1 face) to 9.1 min (12 faces) on 16 vCPUs, summing to 13 min.", "r²SCAN single point, 8 runs: from 11 s (12 atoms, 5×5×5 k-mesh) to 2.5 min (96 atoms, 6 k-points, cell with vacuum) on 4 vCPUs, summing to 5.3 min.", "r²SCAN single point, 7 runs (cell with vacuum): from 6 s (24 atoms, 25 k-points) to 2.0 min (144 atoms, 6 k-points) on 16 vCPUs (AMD EPYC), summing to 6.0 min.", "r²SCAN relaxation in a fixed cell (24 atoms, 16 k-points, cell with vacuum, 5 steps): 24 s on 4 vCPUs (AMD EPYC 9R14).", "r²SCAN relaxation in a fixed cell, 4 runs (cell with vacuum): from 19 s (36 atoms, 16 k-points, 5 steps) to 3.9 min (144 atoms, 6 k-points, 8 steps) on 16 vCPUs (AMD EPYC), summing to 6.8 min.", "r²SCAN relaxation in a fixed cell (36 atoms, 12 k-points, cell with vacuum, 6 steps): 5 s on one H100 GPU.", "r²SCAN single point with band energies, 3 runs (cell with vacuum): from 28 s (36 atoms, 25 k-points, bands at 24 k-points) to 4.1 min (144 atoms, 6 k-points, bands at 14 k-points) on 16 vCPUs (AMD EPYC), summing to 6.3 min.", "r²SCAN single point with band energies (12 atoms, 75 k-points, bands at 1 k-point): 7 s on 4 vCPUs (AMD EPYC).", "HSE06 single point with band energies (12 atoms, 75 k-points, bands at 6 k-points): 19 s on 16 vCPUs (AMD EPYC).", "HSE06 single point, 3 runs (cell with vacuum): from 1.7 min (24 atoms, 9 k-points) to 80 min (96 atoms, 2 k-points) on 16 vCPUs (AMD EPYC), summing to 88 min.", "Together these used 33 vCPU-hours and 5 s of an H100.", "These runs were for 3 cuts of its faces together."]}}